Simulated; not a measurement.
{"formula": "Mo3CrB4", "space_group": "Imm2", "property": "orbital make-up of the electronic states", "method": {"name": "r²SCAN, with Löwdin's projections of the states", "program": "our DFT code", "known_error": "In our tests on 61 crystals, our DFT code and VASP agreed within 0.05 eV on a centre and 1 point on a share nine times in ten, but another choice of orbitals often changes a share by 10 to 60% of itself, and typically moves a centre by 0.1 eV, or by 0.3 for an early metal's d and 0.7 for a metal's p."}, "notes": ["Our DFT code projects the states on free atoms' orbitals, made orthogonal by Löwdin's method, and our own script averages over energy, so counts and shares are approximate.", "A shell's centre is the mean energy of the middle 80% of its filled states, over all its element's atoms, and its marks are the means around their 10% and 90% points. Its count includes its share of the bonds, so a formally empty shell has one too.", "Energies are from the Fermi level, and states are counted down to −17 eV. A shell may have gaps between its marks, so its centre is a mean and needn't be a level. Weight in a distant band can pull a mark far out, and the centre too.", "Densities of states are of both spins, and are converged to about 5%, except beside narrow peaks and in dips. Those at the Fermi level are averaged over about 0.1 eV, so beside a steep edge they take in its tail.", "The rest of the states lies in shells that aren't named, such as most elements' outer s, or in no orbital, as between the atoms. Most metals' empty p shells aren't projected on, so their neighbours' counts and shares take in part of that weight.", "The remaining notes are on the crystal's structure and ground state.", "r²SCAN puts the magnetic metals Cr, Fe and Co too low in energy beside many of their compounds, so one that has been made can seem unstable, most of all where that element is among its competing phases.", "r²SCAN can give a metal moments that are too large, or that the real one lacks, and can choose the wrong order."], "structure": {"cell": {"a": 3.08, "b": 3.09, "c": 16.667}, "sites": [["Mo", "2a", 0, 0, 0], ["Mo", "2a", 0, 0, 0.3934], ["Mo", "2b", 0, 0.5, 0.6476], ["Cr", "2b", 0, 0.5, 0.2536], ["B", "2a", 0, 0, 0.5445], ["B", "2a", 0, 0, 0.8489], ["B", "2b", 0, 0.5, 0.1072], ["B", "2b", 0, 0.5, 0.7883]], "relaxed_in": "r²SCAN", "starting_structure": "a calculated one from the Open Quantum Materials Database"}, "values": {"filled_shells": {"Mo 4d": {"electrons_per_atom": 5.1, "centre_eV": -3.76, "lower_mark_eV": -7.7, "upper_mark_eV": -0.9}, "Cr 3d": {"electrons_per_atom": 5.0, "centre_eV": -2.57, "lower_mark_eV": -6.0, "upper_mark_eV": -0.4}, "B 2p": {"electrons_per_atom": 2.5, "centre_eV": -5.27, "lower_mark_eV": -9.4, "upper_mark_eV": -2.6}}, "states_at_the_fermi_level_per_eV_per_atom": 0.32, "mean_states_per_eV_per_atom_in_ranges_from_the_fermi_level": {"−1.5 to 0 eV": 0.38, "−0.3 to 0 eV": 0.36, "0 to 0.3 eV": 0.34, "0 to 1.5 eV": 0.51}, "shares_at_the_fermi_level_percent": {"Mo 4d": 51, "Cr 3d": 36, "B 2p": 10, "the rest": 3}, "states_at_the_fermi_level_per_eV_per_atom_of_its_element": {"Mo 4d": 0.44, "Cr 3d": 0.92, "B 2p": 0.067}}, "ground_state": {"method": "r²SCAN", "program": "our DFT code", "energy_above_hull_meV_per_atom": 12, "magnetic_order": "antiferromagnetic"}, "notes_on_the_results": {"notes": ["Within 1.5 eV of the Fermi level the density of states, per eV and atom and averaged over about 0.1 eV, is highest (0.66) at the upper end of that range. Within 1.5 eV of the Fermi level it is lowest (0.22) at the lower end of that range."]}, "run_times": {"this_property": ["Our DFT code, r²SCAN single point with density of states (16 atoms, 648 k-points, 3,840-point k-mesh for the density of states, spin-polarised): 2.5 min on 16 vCPUs (AMD EPYC)."]}}